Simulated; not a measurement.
{"formula": "Bi12SiO20", "space_group": "I23", "property": "the elastic constants, and the bulk, shear and Young's moduli, in a hybrid", "method": {"name": "small strains in a hybrid, starting from the crystal as relaxed in B3LYP", "program": "dft", "run_in": "B3LYP", "in_general": "The crystal is strained slightly along each independent direction, in the hybrid that relaxed it and its own magnetic order. Each cell's atoms are relaxed on a coarse k-mesh, and r²SCAN's change of stress on a fine one corrects for that, except in a magnetic or correlated insulator, or where a strain nearly closes r²SCAN's gap. The moduli are Hill's means at 0 K. The DFT code relaxes the crystal and each strained cell's atoms, and gives the stresses. Our own scripts combine them and fit the constants."}, "structure": {"cell": {"a": 10.346}, "sites": [["Bi", "24f", 0.0182, 0.1778, 0.3164], ["Si", "2a", 0, 0, 0], ["O", "8c", 0.1949, 0.1949, 0.1949], ["O", "8c", 0.4075, 0.4075, 0.4075], ["O", "24f", 0.015, 0.3662, 0.7425]], "relaxed_in": "B3LYP", "starting_structure": "a measured one from the Crystallography Open Database"}, "values": {"bulk_modulus_in_GPa": null, "shear_modulus_in_GPa": null, "Young's_modulus_in_GPa": null}, "notes_on_the_results": {"notes": ["There are no elastic constants in B3LYP. The strained cells are first relaxed in r²SCAN, from the hybrid's structure. There a strain of about 1% moves atoms by up to 0.22 Å, too far for the stresses to be taken as linear in it. So in that functional, and at that lattice, the crystal is very soft along that motion, or unstable."]}, "run_times": {"this_calculation": ["r²SCAN relaxation in a fixed cell for the elastic constants, 3 runs (33 atoms, 32 k-points): from 76 s (7 steps) to 6.6 min (21 steps) on 16 vCPUs (Intel Xeon), summing to 14 min."]}}